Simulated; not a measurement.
{"formula": "PbAl12O19", "space_group": "P6_3/mmc", "property": "large polarons", "method": {"name": "r²SCAN, by Fröhlich's model and Feynman's solution of it, from the band masses, the Born charges and the vibrations at Γ", "program": "dft", "known_error": "In our tests on six simple semiconductors and halides, the electrons' coupling lay within 20% of the value that follows from measurements in five (listed by Devreese, arXiv:cond-mat/0004497) and was half of it in CuCl (whose measured phonon we took from memory), and holes, edges of d or f bands and compounds of Pb, Bi or Po weren't tested."}, "notes": ["Spin–orbit coupling is left out. Where an edge is made of the levels of Pb, other than s levels, it can change that carrier's mass severalfold, and the other values change with the mass.", "Masses are in electron masses, at the polar phonons' energy from each band edge, and α is the Fröhlich coupling. The model leaves out short-range forces, which can trap a carrier whatever its α.", "The remaining notes are on the crystal's structure and ground state.", "The gap in r²SCAN is typically 20 to 30% too narrow, by our tests.", "With spin–orbit coupling a gap in r²SCAN is usually too narrow, so it needn't be nearer the real one than the gap without."], "caution": "Some of these results are doubtful; see the notes after them.", "values": {"electron_frohlich_coupling": null, "electron_polaron_binding_meV": null, "electron_polaron_mass_m_e": null, "hole_frohlich_coupling": null, "hole_polaron_binding_meV": null, "hole_polaron_mass_m_e": null, "mean_longitudinal_polar_phonon_meV": null}, "structure": {"cell": {"a": 5.579, "c": 21.957}, "sites": [["Pb", "2c", "1/3", "2/3", 0.25], ["Al", "2a", 0, 0, 0], ["Al", "2b", 0, 0, 0.25], ["Al", "4f", "1/3", "2/3", 0.5285], ["Al", "4f", "1/3", "2/3", 0.6904], ["Al", "12k", 0.168, 0.336, 0.1085], ["O", "4e", 0, 0, 0.1494], ["O", "4f", "1/3", "2/3", 0.0541], ["O", "6h", 0.8179, 0.6358, 0.25], ["O", "12k", 0.1547, 0.3094, 0.5519], ["O", "12k", 0.4986, 0.9972, 0.1474]], "relaxed_in": "r²SCAN", "starting_structure": "a calculated one from the Materials Cloud three-dimensional crystals database, as copied in the data set Massive Atomic Diversity"}, "ground_state": {"method": "r²SCAN", "program": "dft", "energy_above_hull_meV_per_atom": 6, "magnetic_order": "none"}, "notes_on_the_results": {"notes": ["A vibration at Γ is imaginary, at 117i cm⁻¹, so the crystal would distort. That vibration's kinetic energy is 85% Al.", "ε∞ is 3.41. What follows is for the undistorted crystal, and leaves out any vibration that stays imaginary with the long wave's own field. By the others, 1/ε∞ − 1/ε₀, as a mean over directions, is 0.253. The longitudinal polar modes that screen most lie between 13 and 111 meV. One mean stands for them only roughly. Of all this, only ε∞ counts as a value.", "Electrons, at M: the conductivity mass is 0.62, and α uses ⟨√m⟩² = 0.89, over 2 bands. Summed over the polar modes, α is 4.06, and with a mean phonon of 59 meV the length √(ħ/2mω) is 8.5 Å. The polaron is bound by 254 meV, and its mass is 3.9. With the band's anisotropy, the coupling is taken to add to the polaron's mass as α = 5.89 would in a round band. The bands' mixing, which is left out, would make the polaron heavier. By direction and band, the masses run from about 0.31 to 20 or more, so one mass stands for them only roughly. The polaron's mass is unsure, since at so strong a coupling it rises steeply with any error in α, and the carrier may trap itself. None of these numbers for the electrons counts as a value, since the crystal would distort.", "Holes, at K: the conductivity mass is 2.2, and α uses ⟨√m⟩² = 3.2, over 2 bands. Summed over the polar modes, α is 7.71, and with a mean phonon of 59 meV the length √(ħ/2mω) is 4.5 Å. The polaron is bound by 544 meV, and its mass is 310. With the band's anisotropy, the coupling is taken to add to the polaron's mass as α = 10.46 would in a round band. The bands' mixing, which is left out, would make the polaron heavier. By direction and band, the masses run from about 1.3 to 110 or more, so one mass stands for them only roughly. The polaron's binding and mass are unsure, since so strongly coupled a carrier may well trap itself and hop, which a large polaron's model doesn't describe. None of these numbers for the holes counts as a value, since the crystal would distort.", "The remaining notes are on the crystal's structure and ground state.", "The ground state's band edges weren't searched for again with spin–orbit coupling, so its gap with that may be too wide."]}, "run_times": {"this_property": ["r²SCAN DFPT Γ-point phonons, permittivity and Born charges with their ground state (64 atoms, 32 k-points, further k-points of its own for the field's response): 5.8 min on 16 vCPUs (Intel Xeon).", "r²SCAN single point with band energies, 3 runs (64 atoms, 32 k-points): from 15 s (bands at 1 k-point) to 42 s (bands at 57 k-points) on 16 vCPUs (Intel Xeon), summing to 82 s.", "Together these used 1.9 vCPU-hours."]}}